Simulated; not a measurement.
{"formula": "C19H12Cl2N2O4", "space_group": "P-1", "property": "relaxed structure and formation energy", "method": {"name": "r²SCAN+rVV10", "program": "dft", "known_error": "On molecular and organic crystals with hydrogen in our tests, none with a Hubbard U, it put 14 formation energies 0.1 eV per atom below their measured enthalpies, and made volumes 5% too small, on average. Its competing phases and elements may have used any of our builds. Put on one zero, their energies agreed within 0.13 meV per atom in nine of ten, but about one magnetic run in fifty ended in another state."}, "notes": ["The hull is built from a list of measured and predicted phases of these elements, in the same method. Most of those were relaxed by a learned potential and then loosely by DFT, which in a few left the potential's cell as it was.", "The formation energy leaves out zero-point energy, which matters with so much hydrogen.", "The cohesive energy is relative to free atoms, and not to free molecules.", "An organic compound can lie far above the hull and still keep, since its bonds change only over high barriers.", "The groups are judged by their atoms' distances, and leave out bonds to metals.", "A label such as C1 counts that element's sites, in the structure's order.", "The formation energy is relative to graphite, H₂ molecules, O₂ molecules, N₂ molecules and Cl₂ molecules.", "Our list of phases has no other structure of this formula, so none was compared."], "caution": "Some of these results are doubtful; see the notes after them.", "values": {"formation_energy_eV_per_atom": -0.108, "energy_above_hull_meV_per_atom": 380, "cohesive_energy_eV_per_atom": 5.19, "band_gap_eV": 1.89, "gap_is_direct": false, "least_direct_gap_eV": 1.91, "density_g_per_cm3": 1.6, "volume_Å3_per_atom": 10.76, "magnetic_order": "none", "covalent_groups_of_non_metals_per_formula_unit": {"C19H12Cl2N2O4": 1}, "dimensions_of_bonding": 0, "is_polar": false, "nearest_neighbours_Å": {"H–O": 1.03, "C–H": 1.08, "O–N": 1.23, "C–N": 1.29, "C–O": 1.32, "C–C": 1.38, "C–Cl": 1.73}, "neighbours": {"C1, C14 and C17": "1 O at 1.32 to 1.37 Å and 2 C at 1.39 to 1.43 Å", "C2, C3, C4, C6, C7, C9, C10, C15, C16 and C18": "1 H at 1.08 Å and 2 C at 1.38 to 1.40 Å (C–C–C 119 to 121°)", "C5 and C19": "2 C at 1.38 to 1.40 Å (121° apart) and 1 Cl at 1.73 to 1.74 Å", "C8": "3 C (1 at 1.39, 1 at 1.43 and 1 at 1.44 Å)", "C11 and C12": "1 N at 1.40 to 1.44 Å and 2 C at 1.39 to 1.40 Å", "C13": "1 H at 1.09 Å, 1 N at 1.29 Å and 1 C at 1.44 Å (N–C–C 120°)", "H1, H2, H3, H5, H6, H7, H8, H9, H10, H11 and H12": "1 C at 1.08 to 1.09 Å", "H4": "1 O at 1.03 Å, facing 1 N at 1.60 Å (O–H···N 151°)", "O1": "1 H at 1.03 Å and 1 C at 1.32 Å", "O2 and O4": "1 N at 1.23 to 1.24 Å", "O3": "2 C at 1.37 Å (121° apart)", "N1": "2 C at 1.29 and 1.40 Å (122° apart)", "N2": "2 O at 1.23 and 1.24 Å (123° apart) and 1 C at 1.44 Å", "Cl1 and Cl2": "1 C at 1.73 to 1.74 Å"}, "lowest_mixture_of_other_formulas": [{"formula": "C", "share_of_atoms": 0.462}, {"formula": "NH4Cl", "space_group": "P-43m", "share_of_atoms": 0.308, "formation_energy_eV_per_atom": -0.706, "structure_is_from": "the Materials Project"}, {"formula": "H2O", "space_group": "R-3", "share_of_atoms": 0.154, "formation_energy_eV_per_atom": -1.067, "structure_is_from": "the Materials Project"}, {"formula": "CO2", "space_group": "Pa-3", "share_of_atoms": 0.077, "formation_energy_eV_per_atom": -1.384, "structure_is_from": "the Materials Project"}], "energy_above_that_mixture_meV_per_atom": 380}, "structure": {"cell": {"a": 5.273, "b": 7.727, "c": 22.459, "alpha": 88.9, "beta": 84.81, "gamma": 67.03}, "sites": [["C", "2i", 0.0215, 0.1008, 0.14], ["C", "2i", 0.0274, 0.0911, 0.3516], ["C", "2i", 0.0408, 0.6929, 0.9441], ["C", "2i", 0.0712, 0.2456, 0.1092], ["C", "2i", 0.0654, 0.8501, 0.4238], ["C", "2i", 0.125, 0.3315, 0.7076], ["C", "2i", 0.2151, 0.0638, 0.5579], ["C", "2i", 0.1472, 0.9819, 0.8841], ["C", "2i", 0.1917, 0.4552, 0.6703], ["C", "2i", 0.1869, 0.9259, 0.3789], ["C", "2i", 0.2003, 0.3061, 0.7663], ["C", "2i", 0.2048, 0.7751, 0.9674], ["C", "2i", 0.2157, 0.123, 0.8519], ["C", "2i", 0.2527, 0.8222, 0.6297], ["C", "2i", 0.2589, 0.918, 0.938], ["C", "2i", 0.3737, 0.8986, 0.5846], ["C", "2i", 0.3343, 0.5558, 0.6913], ["C", "2i", 0.339, 0.4107, 0.788], ["C", "2i", 0.4019, 0.5354, 0.7505], ["H", "2i", -0.003, 0.4196, 0.0329], ["H", "2i", 0.0153, 0.2512, 0.6917], ["H", "2i", 0.1216, 0.1496, 0.3161], ["H", "2i", 0.0548, 0.9451, 0.2069], ["H", "2i", 0.1371, 0.4731, 0.6245], ["H", "2i", 0.1961, 0.3099, 0.128], ["H", "2i", 0.3081, 0.1271, 0.5238], ["H", "2i", 0.3517, 0.1755, 0.8726], ["H", "2i", 0.4047, 0.8563, 0.3647], ["H", "2i", 0.3869, 0.9798, 0.9566], ["H", "2i", 0.3946, 0.3997, 0.8336], ["H", "2i", 0.5932, 0.8278, 0.5719], ["O", "2i", 0.1292, 0.0436, 0.1913], ["O", "2i", 0.2548, 0.5929, 0.0513], ["O", "2i", 0.4315, 0.6643, 0.6549], ["O", "2i", 0.478, 0.7762, 0.0416], ["N", "2i", 0.1257, 0.177, 0.8003], ["N", "2i", 0.3194, 0.7107, 0.0233], ["Cl", "2i", 0.2643, 0.6434, 0.4579], ["Cl", "2i", 0.4378, 0.3273, 0.2239]], "relaxed_in": "r²SCAN+rVV10", "before_relaxation": {"source": "a measured one from the Crystallography Open Database", "space_group": "P-1", "cell": {"a": 5.565, "b": 7.929, "c": 21.778, "alpha": 86.26, "beta": 83.6, "gamma": 70.74}, "sites": [["C", "2i", 0.0222, 0.0794, 0.1393], ["C", "2i", 0.0349, 0.0624, 0.3493], ["C", "2i", 0.0361, 0.7092, 0.9453], ["C", "2i", 0.0729, 0.222, 0.1071], ["C", "2i", 0.1001, 0.8206, 0.4229], ["C", "2i", 0.1169, 0.3755, 0.7053], ["C", "2i", 0.1514, 0.1156, 0.5533], ["C", "2i", 0.1519, 0.9935, 0.8832], ["C", "2i", 0.1735, 0.5025, 0.6669], ["C", "2i", 0.1896, 0.9069, 0.374], ["C", "2i", 0.1943, 0.338, 0.764], ["C", "2i", 0.2027, 0.7825, 0.9669], ["C", "2i", 0.22, 0.1374, 0.8492], ["C", "2i", 0.2205, 0.8687, 0.6272], ["C", "2i", 0.2603, 0.9232, 0.9361], ["C", "2i", 0.308, 0.9609, 0.5783], ["C", "2i", 0.3134, 0.6004, 0.6879], ["C", "2i", 0.3339, 0.4385, 0.7847], ["C", "2i", 0.3884, 0.5681, 0.747], ["H", "2i", 0.0006, 0.3863, 0.0335], ["H", "2i", 0.022, 0.3113, 0.6913], ["H", "2i", 0.0998, 0.122, 0.3168], ["H", "2i", 0.1007, 0.9221, 0.2019], ["H", "2i", 0.1199, 0.5235, 0.6273], ["H", "2i", 0.1844, 0.2715, 0.1219], ["H", "2i", 0.214, 0.1763, 0.5208], ["H", "2i", 0.3353, 0.1826, 0.8645], ["H", "2i", 0.3584, 0.8593, 0.3573], ["H", "2i", 0.3736, 0.9702, 0.9513], ["H", "2i", 0.3891, 0.4167, 0.8241], ["H", "2i", 0.4778, 0.9163, 0.5621], ["O", "2i", 0.1321, 0.014, 0.1906], ["O", "2i", 0.2543, 0.5917, 0.0524], ["O", "2i", 0.394, 0.7201, 0.6501], ["O", "2i", 0.4767, 0.7689, 0.0414], ["N", "2i", 0.1267, 0.2022, 0.7996], ["N", "2i", 0.3174, 0.7104, 0.0236], ["Cl", "2i", 0.2962, 0.6235, 0.4546], ["Cl", "2i", 0.4461, 0.3036, 0.2268]]}}, "measured": ["The calculation began from the structure of COD 2238003 (Acta Crystallographica E, 2013, doi:10.1107/S1600536813012518)."], "notes_on_the_results": {"notes": ["DFT reaches this structure both by itself and after a learned potential has taken the relaxation's first steps. No distortion of lower symmetry was looked for, except any that an order of spins or orbitals brings, so the crystal may be unstable against one.", "The crystal's relaxation moved far from the starting structure.", "Its volume ends 7% smaller than in the measured structure from which it began. The calculation leaves out thermal and zero-point expansion.", "The strongest bonds, judged by their lengths, form separate C₁₉H₁₂O₄N₂Cl₂ groups, and the shortest contact between those is H–H at 1.92 Å. Between atoms other than H it is O–N at 2.95 Å.", "No moments survive from a start with parallel spins.", "The band gap is indirect, from the zone-boundary point k = (0.5, 0, 0) to a point near k = (0.35, 0.15, 0). At their nearest, the two edges' k-points lie 0.27 Å⁻¹ apart. The least direct gap lies at a point near k = (0.36, 0.01, 0.31). Here k is in the reciprocal axes of the conventional cell.", "In our tests on crystals of molecules, so narrow a gap in r²SCAN+rVV10 was typically 25 to 40% narrower than HSE06's, which may itself be too narrow."]}, "run_times": {"relaxation_and_ground_state": ["The learned potential PET-MAD, first guess at the structure, which DFT may not use (78 atoms): 57 s on 4 vCPUs (Intel Xeon).", "r²SCAN+rVV10 single point, 2 runs (78 atoms, 12 k-points, spin-polarised): 15 to 30 s each on 16 vCPUs (Intel Xeon).", "r²SCAN+rVV10 relaxation, 5 runs (78 atoms): from 10 s (12 k-points, 2 steps) to 67 s (12 k-points, 17 steps) on 16 vCPUs (Intel Xeon), summing to 2.9 min.", "r²SCAN+rVV10 single point with band energies, 3 runs (78 atoms, 15 k-points): from 17 s (bands at 15 k-points) to 59 s (bands at 68 k-points) on 16 vCPUs (Intel Xeon), summing to 2.0 min.", "Together these used 93 vCPU-minutes."]}}